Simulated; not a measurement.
{"material": "amorphous Ti₇₁Nb₂₄La₅ oxide", "family": "optical oxide films and glasses", "design": {"base": "Ti", "second": "Nb", "second_percent": 24, "third": "La", "third_percent": 5, "fourth": null, "fourth_percent": 0}, "nominal_atomic_percent": {"La": 1.62, "Nb": 7.75, "O": 67.69, "Ti": 22.94}, "method": "One cell of this glass, which learned potentials quenched from the melt and DFT then relaxed. One cell's values scatter about the glass's. Springs kept the hot anions from pairing. So fast a quench leaves more disorder than a real glass has, and the composition may really crystallise or unmix. VASP then calculated the cells in r²SCAN+rVV10 at one k-point, without spin. A cell counts as relaxed if no force is over 0.15 eV/Å. A learned potential proposes how the ions follow a strain or a field, and directions in which it slides are pinned. That can leave one cell's modulus a fifth too high. The moduli are Voigt's averages, an upper bound. Neighbours are counted within 1.32 times the cation's usual distance to its three nearest anions, and their means are over the cations. The mean bond length averages each kind of bond's median. The formation energy is from the elements' crystals and molecules, whose runs had their own cutoff and k-meshes, with no correction. The electrons' responses are plain r²SCAN's. The spectrum is of independent electrons on a finer mesh, with the empty bands raised by HSE06's shift. Tauc's line is fitted where α is 30,000 to 200,000 per cm, and no gap is given where it ends well below the cells' lowest transitions. The index is at 633 nm, from ε∞ in a finite field, with that spectrum's dispersion.", "check_against_measurements": {"summary": "Against measurements on dense films and bulk glasses of oxides and oxynitrides, this method's mean error, and its root-mean-square error in a change, were: density 1% low and 5% (45 cases); Young's modulus 18% low and 21% (29 cases); index 1% high and 3% (34 cases); dielectric constant κ 3% low and 37% (76 cases); Tauc gap 13% low and 23% (31 cases, and 1 with no value). Over amorphous materials of all sorts, they were 1% high and 2% for 50 bond lengths, and 1% high and 13% for 53 coordination numbers. No formation energy or thermal conductivity was compared.", "properties": {"density": {"bar": "met", "least_change_taken_as_resolved": "12%"}, "Young's modulus": {"bar": "missed, with an error in a change of 21% (23% among films), against a bar of 11% and 64% for predicting no change", "least_change_taken_as_resolved": "26%"}, "refractive index": {"bar": "missed, with an error in a change of 4.1% among films, against a bar of 3.5% and 19% for predicting no change", "least_change_taken_as_resolved": "7%"}, "dielectric constant κ": {"bar": "missed, with an error in a change of 37% (45% among films), against a bar of 15% and 90% for predicting no change", "least_change_taken_as_resolved": "57%"}, "Tauc gap": {"bar": "missed, with an error in a change of 23%, against a bar of 9% and 39% for predicting no change", "least_change_taken_as_resolved": "26%"}, "mean bond length": {"bar": "missed, with an error in a change of 2.7% among films, against a bar of 2% and 22% for predicting no change", "least_change_taken_as_resolved": "4%"}, "mean coordination number": {"bar": "missed, with an error in a change of 13% (15% among films), against a bar of 10% and 69% for predicting no change", "least_change_taken_as_resolved": "17%"}}}, "atoms_in_the_cell": {"La": 2, "Nb": 8, "O": 69, "Ti": 23}, "density_g_per_cm3": 4.368, "youngs_modulus_gpa": 115.092, "mean_coordination": 5.909, "mean_bond_length_angstrom": 1.998, "formation_energy_ev_per_atom": -3.219, "static_dielectric_constant": 36.82, "refractive_index": 2.37, "tauc_gap_ev": 4.045, "bulk_modulus_gpa": 105.552, "shear_modulus_gpa": 43.653, "electronic_dielectric_constant": 5.287, "hse06_gap_between_levels_at_gamma_ev": 3.959, "failures": [], "structure_from_the_learned_potential": {"cubic_cell_side_angstrom": 10.671, "positions_angstrom": {"La": [[5.807, 6.978, 4.631], [8.983, 5.684, 9.796]], "Nb": [[1.223, 10.343, 6.436], [1.745, 6.072, 2.406], [7.45, 9.468, 2.782], [8.475, 8.635, 7.049], [6.515, 3.116, 4.49], [9.762, 1.373, 9.879], [5.106, 5.709, 9.512], [10.671, 0.713, 3.088]], "O": [[5.158, 5.254, 7.643], [9.005, 1.234, 8.156], [7.921, 6.494, 1.193], [9.085, 10.375, 2.916], [6.502, 9.921, 4.241], [1.208, 7.425, 7.988], [8.575, 4.98, 7.352], [6.839, 3.543, 1.179], [6.466, 0.293, 1.848], [6.659, 7.956, 6.768], [4.785, 3.785, 10.259], [9.178, 7.303, 6.05], [5.803, 4.605, 3.353], [10.251, 10.255, 10.138], [7.598, 9.049, 0.677], [1.455, 1.581, 6.898], [9.489, 4.658, 1.751], [6.922, 4.649, 9.272], [8.113, 10.313, 6.181], [2.448, 8.725, 0.135], [2.266, 5.279, 7.413], [1.786, 1.854, 3.259], [8.957, 8.084, 8.775], [7.816, 1.132, 10.495], [5.445, 0.485, 6.523], [5.255, 5.938, 0.889], [0.15, 3.868, 6.264], [0.347, 10.531, 4.839], [1.621, 5.763, 0.683], [2.68, 3.307, 5.566], [10.331, 9.532, 7.273], [5.388, 1.668, 4.152], [8.119, 7.745, 3.495], [3.375, 4.761, 2.363], [3.935, 10.292, 2.861], [4.636, 8.918, 5.523], [4.182, 8.828, 8.327], [3.111, 0.592, 0.346], [10.075, 1.749, 1.416], [3.048, 3.145, 8.252], [2.225, 3.02, 0.334], [3.755, 0.883, 8.547], [4.938, 3.065, 6.378], [0.419, 4.759, 8.986], [10.194, 2.187, 4.215], [6.216, 7.222, 9.628], [3.632, 6.139, 5.454], [6.825, 10.106, 8.478], [5.84, 8.082, 2.437], [2.765, 7.627, 2.735], [1.121, 10.029, 2.274], [1.173, 4.315, 3.252], [8.984, 5.218, 4.307], [7.585, 2.575, 6.047], [3.124, 0.455, 5.569], [0.568, 2.247, 9.177], [1.694, 9.935, 8.537], [8.816, 3.246, 10.301], [0.73, 6.25, 5.341], [0.041, 6.933, 2.636], [4.27, 2.485, 1.906], [0.179, 7.271, 10.146], [5.427, 1.454, 10.438], [7.846, 2.738, 3.287], [3.382, 6.281, 9.525], [6.562, 4.856, 5.613], [2.067, 8.739, 5.933], [5.009, 9.646, 0.162], [6.615, 2.433, 8.277]], "Ti": [[6.444, 7.481, 0.836], [8.719, 3.11, 1.631], [4.754, 0.678, 1.491], [5.147, 4.286, 1.701], [6.876, 4.137, 7.309], [9.708, 5.482, 5.888], [0.135, 8.801, 9.085], [6.798, 2.816, 10.086], [2.472, 3.118, 2.079], [1.191, 3.378, 7.833], [2.014, 6.948, 6.295], [9.059, 6.296, 2.772], [7.466, 1.037, 7.153], [3.726, 4.612, 6.477], [1.005, 3.146, 4.672], [4.709, 10.599, 4.679], [6.661, 10.324, 10.345], [3.604, 2.242, 9.949], [3.233, 9.871, 9.561], [1.522, 6.176, 9.35], [2.638, 9.254, 1.856], [3.656, 1.741, 6.842], [5.426, 9.329, 7.198]]}}, "structure_relaxed_by_dft": {"cubic_cell_side_angstrom": 10.704, "positions_angstrom": {"La": [[5.898, 6.936, 4.675], [8.964, 5.758, 9.862]], "Nb": [[1.295, 10.355, 6.468], [1.741, 6.232, 2.248], [7.498, 9.463, 2.846], [8.619, 8.648, 7.098], [6.435, 3.049, 4.512], [9.818, 1.416, 9.989], [5.168, 5.702, 9.524], [10.666, 0.78, 3.161]], "O": [[5.166, 5.11, 7.683], [8.966, 1.264, 8.256], [7.958, 6.671, 1.208], [9.101, 10.474, 2.964], [6.561, 9.992, 4.28], [1.235, 7.422, 7.95], [8.537, 4.986, 7.344], [6.816, 3.565, 1.202], [6.441, 0.22, 1.858], [6.792, 7.948, 6.816], [4.79, 3.81, 10.314], [9.368, 7.315, 6.113], [5.755, 4.559, 3.389], [10.401, 10.338, 10.141], [7.642, 9.149, 0.721], [1.583, 1.501, 7.067], [9.452, 4.698, 1.793], [6.955, 4.592, 9.307], [8.107, 10.317, 6.296], [2.326, 8.806, 0.021], [2.277, 5.234, 7.441], [1.789, 2.046, 3.248], [9.03, 8.183, 8.842], [7.857, 1.147, 10.569], [5.44, 0.435, 6.549], [5.306, 6.025, 0.86], [0.068, 3.804, 6.304], [0.367, 0.023, 4.879], [1.586, 5.675, 0.56], [2.52, 3.353, 5.647], [10.424, 9.612, 7.317], [5.305, 1.59, 3.928], [8.171, 7.794, 3.618], [3.355, 4.913, 2.281], [3.958, 10.28, 2.977], [4.724, 8.864, 5.546], [4.249, 8.765, 8.284], [3.351, 0.346, 0.61], [10.078, 1.797, 1.399], [3.127, 3.098, 8.294], [2.211, 2.819, 0.274], [3.842, 0.82, 8.724], [4.844, 2.951, 6.244], [0.383, 4.798, 8.922], [10.2, 2.383, 4.099], [6.397, 7.106, 9.579], [3.683, 6.123, 5.514], [6.761, 10.209, 8.575], [5.921, 8.083, 2.487], [2.752, 7.774, 2.501], [1.129, 10.253, 2.232], [1.164, 4.491, 3.161], [8.963, 5.306, 4.334], [7.505, 2.532, 6.086], [3.141, 0.397, 5.644], [0.47, 2.327, 9.154], [1.844, 9.893, 8.484], [8.806, 3.284, 10.389], [0.784, 6.108, 5.334], [0.015, 7.013, 2.535], [4.185, 2.675, 1.901], [0.221, 7.292, 10.114], [5.432, 1.428, 10.666], [7.778, 2.724, 3.32], [3.441, 6.311, 9.494], [6.509, 4.781, 5.636], [2.03, 8.714, 5.845], [5.173, 9.237, 0.025], [6.498, 2.404, 8.343]], "Ti": [[6.343, 7.696, 0.752], [8.711, 3.137, 1.679], [4.795, 0.905, 1.908], [5.135, 4.397, 1.699], [6.9, 4.086, 7.339], [9.717, 5.479, 5.91], [0.262, 8.859, 9.139], [6.84, 2.804, 10.156], [2.378, 3.269, 2.012], [1.202, 3.403, 7.785], [2.021, 6.931, 6.28], [9.053, 6.378, 2.726], [7.478, 1.018, 7.28], [3.741, 4.563, 6.493], [0.975, 3.358, 4.594], [4.721, 10.527, 4.762], [6.607, 10.414, 10.489], [3.693, 2.247, 10.036], [3.366, 9.785, 9.574], [1.551, 6.156, 9.306], [2.639, 9.52, 1.716], [3.67, 1.655, 6.968], [5.56, 9.308, 7.253]]}}, "run_times": ["melt and quench on the learned potential PET-MAD-S 1.6 (with VASP's single points, to correct its pressure), 6 runs (96 to 102 atoms): 8,143 to 9,963 s each on 4 vCPUs (AMD EPYC).", "r²SCAN+rVV10 relaxation in VASP, 6 runs (96 to 102 atoms): 655 to 7,652 s each on 16 vCPUs (AMD EPYC, Intel Xeon).", "r²SCAN response to a field in VASP, 4 runs (96 to 102 atoms): 3,456 to 4,618 s each on 16 vCPUs (AMD EPYC).", "r²SCAN+rVV10 force constants in VASP, 4 runs (96 to 102 atoms): 1,210 to 2,502 s each on 16 vCPUs (AMD EPYC).", "r²SCAN+rVV10 elastic constants in VASP, 6 runs (96 to 102 atoms): 1,123 to 3,845 s each on 16 vCPUs (AMD EPYC, Intel Xeon).", "HSE06 levels in VASP, 4 runs (96 to 102 atoms): 413 to 664 s each on 16 vCPUs (AMD EPYC).", "r²SCAN optical spectrum in VASP, 4 runs (96 to 102 atoms): 892 to 1,567 s each on 16 vCPUs (AMD EPYC)."]}